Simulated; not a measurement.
{"formula": "BeGeAs2", "space_group": "I-42d", "property": "Seebeck coefficient against doping and temperature", "of": {"carriers": "electrons"}, "method": {"name": "Boltzmann equation at a constant relaxation time, on r²SCAN's bands with spin–orbit coupling", "program": "The DFT code and BoltzTraP2 26.3.1", "known_error": "In our tests on 18 doped crystals with gaps under 1 eV in r²SCAN, it missed 76 measured coefficients by 24 μV/K in the median, and nine in ten by under 100."}, "notes": ["BoltzTraP2 interpolated the bands from 299 k-points that symmetry leaves distinct, and misses further points near the edges by about 1 meV.", "Each mass is that of one parabolic band with as many electrons and the same conductivity or Seebeck coefficient. Those are of the electrons alone, and count the undoped crystal's own among them.", "The values without an axis are for grains of all orientations side by side.", "While one sign of carrier conducts, the coefficient depends on how the relaxation time changes with energy, and not on its length. The second set of values has scattering in proportion to the density of states, which in doped crystals missed measurements by more, nearly always falling short, and sometimes had the wrong sign.", "Doping only moves the Fermi level in the static crystal's bands, which is crude at 10²¹ per cm³. Phonon drag and polarons are left out, and whether the crystal can be so doped or so heated isn't calculated."], "caution": "Some of these results are doubtful; see the notes after them.", "values": {"net_doping_per_cm3": [1e+18, 1e+19, 1e+20, 1e+21], "seebeck_coefficient_microvolt_per_K": {"300 K": [-417, -227, -85, -45], "600 K": [-525, -330, -161, -88], "900 K": [-452, -408, -232, -127]}, "seebeck_coefficient_with_scattering_by_density_of_states_microvolt_per_K": {"300 K": [-356, -171, -42, -8], "600 K": [-452, -258, -90, -16], "900 K": [-386, -314, -135, -30]}, "seebeck_coefficient_by_axis_microvolt_per_K": {"a": {"300 K": [-418, -228, -83, -43], "600 K": [-523, -328, -158, -86], "900 K": [-468, -405, -228, -125]}, "c": {"300 K": [-412, -225, -91, -49], "600 K": [-532, -339, -172, -94], "900 K": [-396, -422, -246, -134]}}, "conductivity_over_relaxation_time_1e18_per_ohm_m_s": {"300 K": [0.075, 0.73, 6.4, 52], "600 K": [0.067, 0.66, 6.1, 52], "900 K": [0.076, 0.61, 5.8, 51]}, "conductivity_over_relaxation_time_by_axis_1e18_per_ohm_m_s": {"a": {"300 K": [0.091, 0.89, 7.8, 59], "600 K": [0.08, 0.8, 7.3, 59], "900 K": [0.089, 0.72, 6.9, 58]}, "c": {"300 K": [0.044, 0.42, 3.8, 37], "600 K": [0.039, 0.39, 3.7, 37], "900 K": [0.049, 0.38, 3.7, 37]}}, "undoped_seebeck_coefficient_microvolt_per_K": {"600 K": 52, "900 K": 50}, "undoped_seebeck_coefficient_with_scattering_by_density_of_states_microvolt_per_K": {"600 K": 19, "900 K": 19}, "undoped_seebeck_coefficient_by_axis_microvolt_per_K": {"a": {"600 K": -23, "900 K": -2}, "c": {"600 K": 267, "900 K": 195}}, "undoped_conductivity_over_relaxation_time_1e18_per_ohm_m_s": {"600 K": 0.0016, "900 K": 0.046}, "undoped_conductivity_over_relaxation_time_by_axis_1e18_per_ohm_m_s": {"a": {"600 K": 0.0018, "900 K": 0.051}, "c": {"600 K": 0.0012, "900 K": 0.037}}, "undoped_carriers_of_each_sign_per_cm3": {"600 K": 1.1e+16, "900 K": 3.5e+17}, "fermi_level_above_the_conduction_band_bottom_eV": {"300 K": [-0.06, 0.01, 0.12, 0.41], "600 K": [-0.18, -0.06, 0.1, 0.39], "900 K": [-0.32, -0.15, 0.05, 0.36]}, "conductivity_mass_in_electron_masses": {"300 K": [0.37, 0.38, 0.44, 0.55], "600 K": [0.42, 0.43, 0.46, 0.55], "900 K": [0.46, 0.47, 0.49, 0.55]}, "seebeck_mass_in_electron_masses": {"300 K": [0.55, 0.56, 0.64, 1.5], "600 K": [0.64, 0.65, 0.73, 1.5], "900 K": [0.8, 0.81, 0.9, 1.6]}, "highest_power_factor_over_relaxation_time_1e10_W_per_m_K2_s": {"300 K": 10, "600 K": 40, "900 K": 83}, "doping_at_that_power_factor_per_cm3": {"300 K": 1e+21, "600 K": 1e+21, "900 K": 1e+21}, "seebeck_coefficient_at_that_power_factor_microvolt_per_K": {"300 K": -45, "600 K": -88, "900 K": -127}, "with_a_coefficient_of_at_least_100_microvolt_per_K": {"highest_power_factor_over_relaxation_time_1e10_W_per_m_K2_s": {"300 K": 4.8, "600 K": 25}, "doping_at_that_power_factor_per_cm3": {"300 K": 5e+19, "600 K": 5e+20}, "seebeck_coefficient_at_that_power_factor_microvolt_per_K": {"300 K": -120, "600 K": -100}}, "gap_of_these_bands_eV": 0.82}, "structure": {"cell": {"a": 5.4, "c": 10.849}, "sites": [["Be", "4a", 0, 0, 0], ["Ge", "4b", 0, 0, 0.5], ["As", "8d", 0.2217, 0.25, 0.125]], "relaxed_in": "r²SCAN", "starting_structure": "a calculated one from the Materials Project"}, "ground_state": {"method": "r²SCAN", "program": "dft", "energy_above_hull_meV_per_atom": 0, "magnetic_order": "none"}, "notes_on_the_results": {"notes": ["The undoped crystal's own electrons and holes change the coefficient by 10 μV/K or more up to 10¹⁸ per cm³ at 900 K, and the second set's often at heavier doping and lower temperature too. Those values hang on the gap, and on giving electrons and holes the same relaxation time. r²SCAN usually makes a gap too narrow. HSE06 gives these bands a gap of 1.19 eV.", "The bands have a gap of 0.82 eV, against a gap of 0.92 eV without spin–orbit coupling.", "Within 0.3 eV of their bottom, the conduction bands have minima at a point near k = (0, 0, 0.88) (2 valleys). Here k is in the reciprocal axes of the conventional cell. Valleys with a barrier of under 15 meV between them count as one.", "The undoped values hang on the gap, and the coefficient above all on the assumption that electrons and holes have the same relaxation time. At 600 K they hold only for a perfect crystal, since a real one's defects can outnumber so few carriers. At 300 K the gap is too wide for the sums to give them.", "The highest power factor is sought among the dopings of 10¹⁷ to 10²¹ per cm³ that give the coefficient the carriers' own sign, and leave the Fermi level within 0.5 eV of the gap. At 300, 600 and 900 K it is still rising at one of those limits. At 300 and 600 K its coefficient is under 100 μV/K in size, so the carriers' own conduction of heat would leave a poor thermoelectric.", "The remaining notes are on the crystal's structure and ground state.", "At its size, the gap in r²SCAN is typically 20 to 40% too narrow, by our tests, and can be under half the real one."]}, "run_times": {"this_property": ["r²SCAN+SOC single point with band energies, 4 runs (8 atoms, 147 k-points): from 13 s (bands at 26 k-points) to 37 s (bands at 160 k-points) on 16 vCPUs (AMD EPYC), summing to 92 s.", "BoltzTraP2, band interpolation and Boltzmann transport (8 atoms, 14 bands, 299 irreducible k-points): 13 s on 4 vCPUs (AMD EPYC).", "BoltzTraP2, band interpolation and search for valleys (8 atoms, 14 bands, 299 irreducible k-points): 12 s on 4 vCPUs (AMD EPYC).", "Together these used 26 vCPU-minutes."]}}